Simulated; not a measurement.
{"formula": "LaCuAl11", "space_group": "C2/m", "property": "plasma frequency and Fermi velocity", "method": {"name": "r²SCAN", "program": "The DFT code and BoltzTraP2 26.3.1", "known_error": "In our tests on 28 metals, its plasma frequencies missed the measured ones by 13% in the median and were mostly too high, most of all in the magnets Fe and FeSn, at 1.7 and 2.6 times the measured."}, "notes": ["BoltzTraP2 interpolated the bands from 5863 irreducible k-points. The sums over the Fermi surface are at 300 K, without spin–orbit coupling. The plasma frequency is Drude's, unscreened. All electrons are taken to have one mean free path λ, which isn't calculated. Correlations that make electrons heavier are left out."], "structure": {"cell": {"a": 5.244, "b": 12.776, "c": 7.101, "beta": 109.72}, "sites": [["La", "2a", 0, 0, 0], ["Cu", "2d", 0, 0.5, 0.5], ["Al", "2c", 0, 0, 0.5], ["Al", "4e", 0.25, 0.25, 0], ["Al", "8j", 0.1077, 0.3904, 0.2319], ["Al", "8j", 0.1738, 0.1772, 0.3569]], "relaxed_in": "r²SCAN", "starting_structure": "a calculated one from the Alexandria database"}, "values": {"plasma_frequency_eV": 6.39, "rms_fermi_velocity_1e5_m_per_s": 7.89, "resistivity_times_mean_free_path_1e-16_ohm_m2": 10.2, "lowest_plasma_frequency_eV": 5.63, "highest_plasma_frequency_eV": 7.07, "resistivity_times_mean_free_path_along_best_axis_1e-16_ohm_m2": 8.48, "resistivity_times_mean_free_path_along_worst_axis_1e-16_ohm_m2": 12.6}, "ground_state": {"method": "r²SCAN", "program": "dft", "energy_above_hull_meV_per_atom": 42, "magnetic_order": "none"}, "notes_on_the_results": {"notes": ["The plasma frequency is 7.07 eV at 19° from [101], 6.39 along [10−1] and 5.63 along b, with a root mean square of 6.39. On their own k-mesh, these sums have 0.43 states per eV and atom at the Fermi level.", "The resistivity times λ is 8.48 × 10⁻¹⁶ Ω m² at 23° from [101], 10.2 at 5° from [10−1] and 12.6 along b, with a harmonic mean of 10.2."]}, "run_times": {"this_property": ["r²SCAN single point with band energies, 13 runs (13 atoms, 240 k-points): from 10 s (bands at 114 k-points) to 33 s (bands at 1,466 k-points) on 16 vCPUs (AMD EPYC), summing to 4.2 min.", "BoltzTraP2, band interpolation and Boltzmann transport, 4 runs (13 atoms): from 11 s (8 bands, 114 irreducible k-points) to 37 s (10 bands, 2,051 irreducible k-points) on 4 vCPUs (AMD EPYC), summing to 78 s.", "BoltzTraP2, band interpolation and Boltzmann transport (13 atoms, 9 bands, 5,863 irreducible k-points): 87 s on 32 vCPUs (Intel Xeon).", "Together these used 2.0 vCPU-hours."]}}